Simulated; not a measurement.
{"formula": "C14H14F6N2O6S2", "space_group": "P-1", "property": "Bader charges", "method": {"name": "r²SCAN+rVV10, with Bader's analysis of the density", "program": "our DFT code", "known_error": "In our tests on over 100 crystals, our DFT code's and VASP's mean charges of an element differed by 0.01 e in the median, and by about 0.3 e at most, in perchlorates, where our DFT code's match a calculation with all the electrons."}, "notes": ["Sites are numbered by element in the order of the structure's list, and are given only where an element's atoms differ by 0.05 e or more.", "A Bader charge is not an oxidation state: in a salt it's usually smaller, and in an alloy it also counts how the atoms share the space.", "Our own script averages the atoms' charges, and gives any maximum of the density on a bond between two like atoms of a non-metal or metalloid to those atoms.", "The remaining notes are on the crystal's structure and ground state.", "In a crystal of molecules, the gap in r²SCAN+rVV10 was typically 35 to 45% narrower than by G₀W₀ in our tests."], "values": {"mean_charges_e": {"C": 0.41, "H": 0.17, "O": -1.4, "N": -1.36, "S": 3.52, "F": -0.68}, "charges_of_unlike_sites_e": {"C1": 0.04, "C2": 0.01, "C3": 0.52, "C4": 1.79, "C5": 0.02, "C6": 0.53, "C7": -0.02, "H1": 0.15, "H2": 0.12, "H3": 0.14, "H4": 0.07, "H5": 0.07, "H6": 0.54, "H7": 0.09}, "mean_basin_volumes_Å3": {"C": 8.9, "H": 5.4, "O": 18.0, "N": 12.7, "S": 4.8, "F": 15.2}}, "structure": {"cell": {"a": 6.672, "b": 7.996, "c": 8.687, "alpha": 78.92, "beta": 90.64, "gamma": 78.21}, "sites": [["C", "2i", 0.0066, 0.0651, 0.2789], ["C", "2i", 0.0665, 0.9504, 0.5693], ["C", "2i", 0.1235, 0.845, 0.8467], ["C", "2i", 0.1229, 0.3907, 0.7513], ["C", "2i", 0.2692, 0.8706, 0.5523], ["C", "2i", 0.3957, 0.7809, 0.6821], ["C", "2i", 0.3872, 0.3063, 0.3257], ["H", "2i", 0.0773, 0.8296, 0.9665], ["H", "2i", 0.1615, 0.0078, 0.2548], ["H", "2i", 0.3363, 0.8765, 0.4392], ["H", "2i", 0.2949, 0.2857, 0.2294], ["H", "2i", 0.3286, 0.2575, 0.4382], ["H", "2i", 0.4103, 0.7099, 0.924], ["H", "2i", 0.3756, 0.4469, 0.3121], ["O", "2i", 0.274, 0.1339, 0.9815], ["O", "2i", 0.4283, 0.1398, 0.7255], ["O", "2i", 0.4816, 0.3483, 0.8869], ["N", "2i", 0.3172, 0.7712, 0.8245], ["S", "2i", 0.3527, 0.2332, 0.8472], ["F", "2i", -0.016, 0.3088, 0.7042], ["F", "2i", 0.0343, 0.4876, 0.8516], ["F", "2i", 0.1707, 0.4979, 0.6253]], "relaxed_in": "r²SCAN+rVV10", "starting_structure": "a measured one from the Crystallography Open Database"}, "ground_state": {"method": "r²SCAN+rVV10", "program": "our DFT code", "energy_above_hull_meV_per_atom": 247, "magnetic_order": "none"}, "notes_on_the_results": {"notes": ["The basins leave out 3% of the cell, where the density is under 0.001 electrons per bohr³.", "The remaining notes are on the crystal's structure and ground state.", "Its volume ends 7% smaller than in the measured structure from which it began. The calculation leaves out thermal and zero-point expansion."]}, "run_times": {"this_property": ["Our DFT code, r²SCAN+rVV10 single point with Bader charges (44 atoms, 96 k-points): 38 s on 16 vCPUs (AMD EPYC)."]}}